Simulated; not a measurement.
{"formula": "Ta4N5", "space_group": "I4/m", "property": "phonon-limited electrical resistivity", "method": {"name": "Harmonic phonons and their coupling to the electrons by linear response in PBEsol, with spin–orbit coupling, and then the Boltzmann equation, whose result our own script scales to the converged plasma energy", "program": "dft", "known_error": "In our tests on 16 heavy metals it gave 0.6 to 1.3 times the measured resistivities, and typically 0.85 times."}, "notes": ["The mesh of phonons stands for a supercell 13 Å wide. The electrons' smearing of 0.4 eV, with which the phonons were calculated, can hide a weak charge-density wave.", "The resistivity that is given without an axis is the inverse of the conductivity's mean over directions, the mean free path is a mean too, and the plasma energy a root mean square.", "In our tests on 19 superconductors, which were without spin–orbit coupling, λ in PBEsol missed the value inferred from experiment by a factor of 1.4 on average.", "It's in PBEsol since the DFT code's linear response in r²SCAN doesn't take spin–orbit coupling."], "caution": "Some of these results are doubtful; see the notes after them.", "structure": {"cell": {"a": 6.866, "c": 4.264}, "sites": [["Ta", "8h", 0.1055, 0.2829, 0], ["N", "2a", 0, 0, 0], ["N", "8h", 0.1915, 0.5918, 0]], "relaxed_in": "r²SCAN", "starting_structure": "a calculated one from the Materials Project"}, "values": {"resistivity_300K_microohm_cm": 37, "resistivity_by_axis_300K_microohm_cm": {"a": 70, "c": 19}, "resistivity_rise_300K_percent_per_K": 0.39, "resistivity_77K_microohm_cm": 5.6, "resistivity_of_8nm_wire_along_best_of_three_axes_300K_microohm_cm": 22, "current_weighted_mean_free_path_300K_nm": 4.6, "drude_lifetime_300K_fs": 4.5, "electronic_thermal_conductivity_by_wiedemann_franz_300K_W_per_m_K": 20, "plasma_energy_eV": 5.4, "root_mean_square_fermi_speed_1e6_m_per_s": 0.86, "states_of_both_spins_at_fermi_level_per_eV_per_atom": 0.17, "electron_phonon_coupling_lambda": 0.7, "transport_electron_phonon_coupling": 1.01, "phonon_energy_below_which_half_of_the_transport_coupling_lies_meV": 16}, "ground_state": {"method": "r²SCAN", "program": "dft", "energy_above_hull_meV_per_atom": 52, "magnetic_order": "none"}, "notes_on_the_results": {"notes": ["A separate calculation in r²SCAN, without spin–orbit coupling, gave 78 μΩ cm at 300 K, so either value may be well off.", "The values aren't for the structure given, but for the one to which it relaxes again in PBEsol without spin–orbit coupling, where its volume is 1.4% smaller.", "In μΩ cm, the resistivity is 1207 times the transport coupling, λ_tr, over the square of the plasma energy in eV, times 0.90 for how fully 300 K excites the phonons, and times 0.98 for the rest: the current favours the states that scatter least, and the bands change within kT of the Fermi level. The rise with temperature and the value at 77 K are by Ziman's formula, which at 77 K lay 10 to 80% above the full Boltzmann equation in our tests.", "The wire is a square one along c, the best of three directions at right angles, whose walls scatter every electron diffusely.", "The mean free path isn't scaled to the converged plasma energy, and its convergence with the mesh for the Fermi surface wasn't checked. With an eighth of the points on the mesh for the Fermi surface, the resistivity comes out 4% lower, and changes by up to 5% along single directions, and the wire's differs by 2%. That is usually mostly the coarser mesh's own error, and no error bar. The full mesh's density of states is within 3% of the converged one. The phonons' own mesh wasn't refined. The phonons were calculated directly at none of the wavevectors that would double the primitive cell, so an instability there could be missed."]}, "run_times": {"this_property": ["PBEsol single point, 2 runs (9 atoms): 2 s (96 k-points) and 9 s (864 k-points) on 4 vCPUs (AMD EPYC).", "PBEsol relaxation (9 atoms, 360 k-points, 6 steps): 16 s on 4 vCPUs (AMD EPYC).", "PBEsol relaxation (9 atoms, 864 k-points, 4 steps): 6 s on 16 vCPUs (AMD EPYC).", "PBEsol+SOC DFPT electron–phonon coupling with its ground state, Boltzmann resistivity and Eliashberg equations (9 atoms, 9×9×9 k-mesh, 3×3×3 q-mesh, 20×20×20 fine k- and q-mesh): 9.1 h on 60 vCPUs (AMD EPYC).", "Together these used 546 vCPU-hours."]}}